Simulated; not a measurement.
{"formula": "Pd2GaAl8", "space_group": "C2/m", "property": "electric field gradients and quadrupole couplings", "method": {"name": "r²SCAN", "program": "our DFT code", "known_error": "In our tests on 74 crystals, 83 quadrupole couplings of various elements lay typically 10% from the measured ones, and within 25% four times in five, though small ones can be far off."}, "notes": ["The gradients are for atoms at rest. Vzz is the tensor's principal value of largest size. A coupling is the size of eQVzz/h, for the isotope's tabulated quadrupole moment Q (Stone, IAEA, INDC(NDS)-0833, 2021). A site's number counts its element's sites in the structure's order.", "The gradient at Pd is what is left of large parts that cancel. In our repeats of gradients over 0.3 × 10²¹ V/m² that passed our other checks, our DFT code's and VASP's sizes differed by over a quarter at 3 of 36 sites of Pd and 12 of 55 of Pt."], "caution": "Some of these results are doubtful; see the notes after them.", "structure": {"cell": {"a": 6.972, "b": 14.459, "c": 4.746, "beta": 132.64}, "sites": [["Pd", "4g", 0, 0.3442, 0], ["Ga", "2a", 0, 0, 0], ["Al", "4h", 0, 0.1023, 0.5], ["Al", "4i", 0.4418, 0, 0.6904], ["Al", "8j", 0.25, 0.3149, 0.7526]], "relaxed_in": "r²SCAN", "starting_structure": "a calculated one from the Alexandria database"}, "values": {"sites": {"Pd": {"Vzz_1e21_V_per_m2": -3.62, "asymmetry": 0.27, "isotope": "105Pd", "quadrupole_coupling_size_MHz": 57.8, "highest_NQR_line_MHz": 17.1}, "Ga": {"Vzz_1e21_V_per_m2": -6.27, "asymmetry": 0.72, "isotope": "69Ga", "quadrupole_coupling_size_MHz": 25.9, "highest_NQR_line_MHz": 14.0}, "Al1": {"Vzz_1e21_V_per_m2": -1.48, "asymmetry": 0.38, "Vzz_axis": "at 17° to its shortest bond (to Pd)", "isotope": "27Al", "quadrupole_coupling_size_MHz": 5.25, "highest_NQR_line_MHz": 1.53}, "Al2": {"Vzz_1e21_V_per_m2": -3.51, "asymmetry": 0.79, "Vzz_axis": "towards a neighbouring Al", "isotope": "27Al", "quadrupole_coupling_size_MHz": 12.5, "highest_NQR_line_MHz": 3.41}, "Al3": {"Vzz_1e21_V_per_m2": -2.32, "asymmetry": 0.44, "Vzz_axis": "towards a neighbouring Al", "isotope": "27Al", "quadrupole_coupling_size_MHz": 8.22, "highest_NQR_line_MHz": 2.38}}}, "ground_state": {"method": "r²SCAN", "program": "our DFT code", "energy_above_hull_meV_per_atom": 77, "magnetic_order": "none"}, "notes_on_the_results": {"notes": ["By Löwdin's projections, Al1's p orbital along the axis of Vzz holds 0.75 electrons, and the two across it 0.62 each on average; Al2's p orbital along the axis of Vzz holds 0.81 electrons, and the two across it 0.67 each on average; Al3's p orbital along the axis of Vzz holds 0.77 electrons, and the two across it 0.68 each on average. These counts move charge from anions to cations, so they compare only between sites with like neighbours, and to about 0.03 electron. In our tests an imbalance of under 0.2 electron followed the gradient poorly.", "At Pd and Ga, a coarser mesh of k-points may change the gradient by up to a quarter, or by 0.04 × 10²¹ V/m² where it is small."]}, "run_times": {"this_property": ["Our DFT code, r²SCAN single point with electric field gradients, 2 runs (11 atoms): 7 s (540 k-points) and 14 s (1,080 k-points) on 16 vCPUs (AMD EPYC).", "Our DFT code, r²SCAN single point (11 atoms, 540 k-points): 13 s on 16 vCPUs (AMD EPYC).", "Together these used 9.1 vCPU-minutes."]}}